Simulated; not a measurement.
{"formula": "NaLi2Sb", "space_group": "Fm-3m", "property": "relaxed structure and formation energy", "method": {"name": "r²SCAN", "program": "dft", "known_error": "On compounds other than oxides and halides in our tests, it missed measured formation enthalpies by 0.06 eV per atom and volumes by 1.6% on average. Its competing phases and elements may have used one too. Put on one zero, their energies agreed within 0.13 meV per atom in nine of ten, but about one magnetic run in fifty ended in another state."}, "notes": ["A learned potential took the relaxation's first steps, and DFT finished it. No distortion of lower symmetry was looked for, except any that an order of spins or orbitals brings, so the crystal may be unstable against one.", "The values with spin–orbit coupling rest on a further run, with no atom moved. All the others leave it out.", "The hull is built from a list of measured and predicted phases of these elements, in the same method. Most of those were relaxed by a learned potential and then loosely by DFT, which in a few left the potential's cell as it was.", "The formation energy is relative to bcc Na, bcc Li and rhombohedral Sb.", "Our list of phases has no other structure of this formula, so none was compared.", "With spin–orbit coupling a gap in r²SCAN is usually too narrow, so it needn't be nearer the real one than the gap without."], "caution": "Some of these results are doubtful; see the notes after them.", "values": {"formation_energy_eV_per_atom": -0.699, "energy_above_hull_meV_per_atom": 0, "cohesive_energy_eV_per_atom": 2.39, "band_gap_eV": 1.19, "gap_is_direct": false, "least_direct_gap_eV": 2.41, "density_g_per_cm3": 3.34, "volume_Å3_per_atom": 19.73, "magnetic_order": "none", "formation_energy_with_spin_orbit_eV_per_atom": -0.698, "band_gap_with_spin_orbit_eV": 0.99, "least_direct_gap_with_spin_orbit_eV": 2.21, "dimensions_of_bonding": 3, "is_polar": false, "nearest_neighbours_Å": {"Li–Sb": 2.95, "Na–Li": 2.95}, "neighbours": {"Na": "8 Li at 2.95 Å and 6 Sb at 3.40 Å", "Li": "4 Sb at 2.95 Å, 4 Na at 2.95 Å and 6 Li at 3.40 Å", "Sb": "8 Li at 2.95 Å and 6 Na at 3.40 Å"}, "lowest_mixture_of_other_formulas": [{"formula": "Li3Sb", "space_group": "P6_3/mmc", "share_of_atoms": 0.5, "formation_energy_eV_per_atom": -0.742, "structure_is_from": "the Materials Project"}, {"formula": "Na2LiSb", "space_group": "P6_3/mmc", "share_of_atoms": 0.5, "formation_energy_eV_per_atom": -0.642, "structure_is_from": "OQMD"}], "energy_above_that_mixture_meV_per_atom": -7}, "structure": {"cell": {"a": 6.809}, "sites": [["Na", "4a", 0, 0, 0], ["Li", "8c", 0.25, 0.25, 0.25], ["Sb", "4b", 0.5, 0.5, 0.5]], "relaxed_in": "r²SCAN", "before_relaxation": {"source": "a calculated one from the Materials Project", "space_group": "Fm-3m", "cell": {"a": 6.796}, "sites": [["Na", "4a", 0, 0, 0], ["Li", "8c", 0.25, 0.25, 0.25], ["Sb", "4b", 0.5, 0.5, 0.5]]}}, "notes_on_the_results": {"notes": ["The relaxed crystal is itself among the listed phases, one from the Materials Project, and the Materials Project or the COD lists a sample in its space group.", "No moments survive from a start with parallel spins.", "The band gap is indirect, from Γ to X. The least direct gap lies at Γ.", "Without spin–orbit coupling, a narrow gap in r²SCAN of a compound of Sb, Te, Hg or Tl can be too wide as well as too narrow."]}, "run_times": {"relaxation_and_ground_state": ["r²SCAN single point, 3 runs (4 atoms): from 3 s (4×4×4 k-mesh) to 5 s (5×5×5 k-mesh, spin-polarised) on 4 vCPUs (AMD EPYC), summing to 12 s.", "r²SCAN relaxation (4 atoms, 5×5×5 k-mesh, 4 steps): 5 s on 4 vCPUs (AMD EPYC).", "r²SCAN single point with band energies, 3 runs (4 atoms, 5×5×5 k-mesh): from 4 s (bands at 47 k-points) to 4 s (bands at 6 k-points) on 4 vCPUs (AMD EPYC), summing to 12 s.", "r²SCAN+SOC single point with band energies, 2 runs (4 atoms, 4×4×4 k-mesh): 4 s (bands at 9 k-points) and 6 s (with a search for the band edges over many further k-points) on 4 vCPUs (AMD EPYC).", "Together these used 2.6 vCPU-minutes."]}}